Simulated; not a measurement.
{"formula": "Bi4SnTe7", "space_group": "P-3m1", "property": "orbital make-up of the electronic states", "method": {"name": "r²SCAN+rVV10, with Löwdin's projections of the states", "program": "our DFT code", "known_error": "In our tests on 61 crystals, our DFT code and VASP agreed within 0.05 eV on a centre and 1 point on a share nine times in ten, but another choice of orbitals often changes a share by 10 to 60% of itself, and typically moves a centre by 0.1 eV, or by 0.3 for an early metal's d and 0.7 for a metal's p."}, "notes": ["Our DFT code projects the states on free atoms' orbitals, made orthogonal by Löwdin's method, and our own script averages over energy, so counts and shares are approximate.", "A shell's centre is the mean energy of the middle 80% of its filled states, over all its element's atoms, and its marks are the means around their 10% and 90% points. Its count includes its share of the bonds, so a formally empty shell has one too.", "Energies are from the valence-band top, and states are counted down to −17 eV. A shell may have gaps between its marks, so its centre is a mean and needn't be a level. Weight in a distant band can pull a mark far out, and the centre too.", "The shares of the highest filled and the lowest empty state are means over any states that are degenerate with them. Those within 0.3 eV can differ, since a flatter band nearby can outweigh that state.", "The rest of the states lies in shells that aren't named, such as most elements' outer s, or in no orbital, as between the atoms.", "These states are calculated without spin–orbit coupling, which would split Bi 6p, Sn 5p and Te 5p, and could mix or swap the make-up of the band edges.", "The remaining notes are on the crystal's structure and ground state.", "Without spin–orbit coupling, the gap in r²SCAN+rVV10 of a compound of Pb, Bi or Po can be far wider than the real one, as it is in PbTe and Bi₂Te₃.", "With spin–orbit coupling a gap in r²SCAN+rVV10 is usually too narrow, so it needn't be nearer the real one than the gap without."], "values": {"filled_shells": {"Bi 6s": {"electrons_per_atom": 2.0, "centre_eV": -10.95, "lower_mark_eV": -12.9, "upper_mark_eV": -4.9}, "Bi 6p": {"electrons_per_atom": 2.6, "centre_eV": null, "lower_mark_eV": null, "upper_mark_eV": -1.8}, "Sn 5s": {"electrons_per_atom": 1.9, "centre_eV": -5.95, "lower_mark_eV": -9.2, "upper_mark_eV": -0.5}, "Sn 5p": {"electrons_per_atom": 1.9, "centre_eV": null, "lower_mark_eV": null, "upper_mark_eV": -1.6}, "Te 5s": {"electrons_per_atom": 1.9, "centre_eV": -10.9, "lower_mark_eV": -12.5, "upper_mark_eV": -7.6}, "Te 5p": {"electrons_per_atom": 4.3, "centre_eV": -2.41, "lower_mark_eV": -5.1, "upper_mark_eV": -0.7}}, "shares_within_0.3_eV_of_the_valence_band_top_percent": {"Te 5p": 73, "Sn 5s": 13, "Bi 6p": 6, "Bi 6s": 4, "Te 5s": 1, "Sn 5p": 1, "the rest": 2}, "shares_within_0.3_eV_of_the_conduction_band_bottom_percent": {"Bi 6p": 60, "Te 5p": 16, "Te 5s": 11, "Sn 5p": 9, "Bi 6s": 1, "the rest": 4}, "shares_of_the_highest_filled_state_percent": {"Te 5p": 79, "Bi 6s": 10, "Sn 5s": 5, "Bi 6p": 1, "Te 5s": 1, "the rest": 3}, "shares_of_the_lowest_empty_state_percent": {"Bi 6p": 61, "Te 5s": 20, "Te 5p": 8, "Sn 5p": 6, "Bi 6s": 1, "the rest": 4}}, "structure": {"cell": {"a": 4.407, "c": 24.581}, "sites": [["Bi", "2d", "1/3", "2/3", 0.159], ["Bi", "2d", "1/3", "2/3", 0.4172], ["Sn", "1a", 0, 0, 0], ["Te", "1b", 0, 0, 0.5], ["Te", "2c", 0, 0, 0.2281], ["Te", "2d", "1/3", "2/3", 0.6522], ["Te", "2d", "1/3", "2/3", 0.9247]], "relaxed_in": "r²SCAN+rVV10", "starting_structure": "a calculated one from the Materials Project"}, "ground_state": {"method": "r²SCAN+rVV10", "program": "our DFT code", "energy_above_hull_meV_per_atom": 1, "magnetic_order": "none"}, "notes_on_the_results": {"notes": ["Part of Bi 6p lies far down, among the s bands, which pull its lower mark down to −9.0 eV, and can pull its centre too, which comes out at −3.64 eV, so neither is given as a value.", "Part of Sn 5p lies far down, among the s bands, which pull its lower mark down to −10.8 eV, and can pull its centre too, which comes out at −3.76 eV, so neither is given as a value."]}, "run_times": {"this_property": ["Our DFT code, r²SCAN+rVV10 single point with density of states (12 atoms, 192 k-points, 675-point k-mesh for the density of states): 19 s on 16 vCPUs (AMD EPYC)."]}}